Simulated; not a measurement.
{"formula": "C10H10Br4I2N2O2U", "space_group": "P-1", "property": "orbital make-up of the electronic states", "method": {"name": "r²SCAN+rVV10, with Löwdin's projections of the states", "program": "our DFT code", "known_error": "In our tests on 61 crystals, our DFT code and VASP agreed within 0.05 eV on a centre and 1 point on a share nine times in ten, but another choice of orbitals often changes a share by 10 to 60% of itself, and typically moves a centre by 0.1 eV, or by 0.3 for an early metal's d and 0.7 for a metal's p."}, "notes": ["Our DFT code projects the states on free atoms' orbitals, made orthogonal by Löwdin's method, and our own script averages over energy, so counts and shares are approximate.", "A shell's centre is the mean energy of the middle 80% of its filled states, over all its element's atoms, and its marks are the means around their 10% and 90% points. Its count includes its share of the bonds, so a formally empty shell has one too.", "Energies are from the valence-band top, and states are counted down to −12 eV. A shell may have gaps between its marks, so its centre is a mean and needn't be a level. Weight in a distant band can pull a mark far out, and the centre too.", "In reality the 5f states of U are much changed by spin–orbit coupling and by correlation, which are left out, so their figures are only a rough guide.", "The shares of the highest filled and the lowest empty state are means over any states that are degenerate with them. Those within 0.3 eV can differ, since a flatter band nearby can outweigh that state.", "The rest of the states lies in shells that aren't named, such as most elements' outer s, or in no orbital, as between the atoms. Most metals' empty p shells aren't projected on, so their neighbours' counts and shares take in part of that weight.", "The d shell of U is wide enough to take in part of the neighbours' states, so its weight in the filled states can be too high.", "These states are calculated without spin–orbit coupling, which would split Br 4p and I 5p.", "The remaining notes are on the crystal's structure and ground state.", "In a crystal of molecules, the gap in r²SCAN+rVV10 was typically 35 to 45% narrower than by G₀W₀ in our tests.", "With spin–orbit coupling a gap in r²SCAN+rVV10 is usually too narrow, so it needn't be nearer the real one than the gap without."], "caution": "Some of these results are doubtful; see the notes after them.", "values": {"filled_shells": {"N 2p": {"electrons_per_atom": 3.4, "centre_eV": -6.95, "lower_mark_eV": -11.2, "upper_mark_eV": -2.7}, "H 1s": {"electrons_per_atom": 0.6, "centre_eV": -6.42, "lower_mark_eV": -10.3, "upper_mark_eV": -3.8}, "U 6d": {"electrons_per_atom": 1.9, "centre_eV": -2.76, "lower_mark_eV": -3.6, "upper_mark_eV": -1.3}, "U 5f": {"electrons_per_atom": 2.8, "centre_eV": -1.82, "lower_mark_eV": -2.8, "upper_mark_eV": -0.5}, "C 2p": {"electrons_per_atom": 2.7, "centre_eV": -5.14, "lower_mark_eV": -9.7, "upper_mark_eV": -1.6}, "O 2p": {"electrons_per_atom": 4.3, "centre_eV": -2.92, "lower_mark_eV": -4.3, "upper_mark_eV": -1.4}, "I 5p": {"electrons_per_atom": 4.8, "centre_eV": -1.2, "lower_mark_eV": -4.0, "upper_mark_eV": -0.1}, "Br 4p": {"electrons_per_atom": 5.4, "centre_eV": -0.84, "lower_mark_eV": -1.9, "upper_mark_eV": -0.2}}, "shares_within_0.3_eV_of_the_valence_band_top_percent": {"Br 4p": 55, "I 5p": 32, "C 2p": 5, "O 2p": 3, "U 5f": 2, "N 2p": 1, "the rest": 1}, "shares_within_0.3_eV_of_the_conduction_band_bottom_percent": {"U 5f": 93, "Br 4p": 6, "the rest": 1}, "shares_of_the_highest_filled_state_percent": {"Br 4p": 47, "I 5p": 41, "C 2p": 5, "U 5f": 2, "O 2p": 2, "N 2p": 1, "the rest": 1}, "shares_of_the_lowest_empty_state_percent": {"U 5f": 99}}, "structure": {"cell": {"a": 7.645, "b": 8.284, "c": 8.592, "alpha": 88.56, "beta": 72.62, "gamma": 72.34}, "sites": [["N", "2i", 0.2496, 0.3244, 0.2545], ["H", "2i", 0.0948, 0.5107, 0.1394], ["H", "2i", 0.0941, 0.1137, 0.5749], ["H", "2i", 0.2221, 0.5004, 0.6738], ["H", "2i", 0.3784, 0.3291, 0.1745], ["H", "2i", 0.3993, 0.1397, 0.3735], ["U", "1a", 0, 0, 0], ["C", "2i", 0.0863, 0.6969, 0.5374], ["C", "2i", 0.0892, 0.5813, 0.6577], ["C", "2i", 0.0835, 0.4261, 0.2375], ["C", "2i", 0.0884, 0.2022, 0.4803], ["C", "2i", 0.2568, 0.2151, 0.3722], ["O", "2i", 0.0335, 0.0256, 0.1921], ["I", "2i", 0.3436, 0.7257, 0.3879], ["Br", "2i", 0.2648, 0.1768, 0.8521], ["Br", "2i", 0.302, 0.6856, 0.9301]], "relaxed_in": "r²SCAN+rVV10", "starting_structure": "a measured one from the Crystallography Open Database"}, "ground_state": {"method": "r²SCAN+rVV10", "program": "our DFT code", "energy_above_hull_meV_per_atom": 202, "magnetic_order": "none"}, "notes_on_the_results": {"notes": ["What a shell has below the lowest energy that is counted, as in the 2s bands of N, O and F, is left out, so its count can be short. That limit may run through a band here, so the marks and centres of N 2p and H 1s may depend on it.", "The remaining notes are on the crystal's structure and ground state.", "Its volume ends 5% smaller than in the measured structure from which it began. The calculation leaves out thermal and zero-point expansion."]}, "run_times": {"this_property": ["Our DFT code, r²SCAN+rVV10 single point with density of states (31 atoms, 48 k-points, 392-point k-mesh for the density of states): 93 s on 16 vCPUs (AMD EPYC)."]}}